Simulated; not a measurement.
{"formula": "La2CoZnC", "space_group": "P4/mmm", "property": "electric field gradients and quadrupole couplings", "method": {"name": "r²SCAN", "program": "dft", "known_error": "In our tests on 74 crystals, none a known magnet or with a U, 83 quadrupole couplings lay typically 10% from the measured ones, but small ones can be far off, and in four salts with nearly degenerate d orbitals Fe's Mössbauer splittings were mostly 1.6 to 3 times too large."}, "notes": ["The gradients are for atoms at rest. Vzz is the tensor's principal value of largest size. A coupling is the size of eQVzz/h, for the isotope's tabulated quadrupole moment Q (Stone, IAEA, INDC(NDS)-0833, 2021).", "The remaining notes are on the crystal's structure and ground state.", "r²SCAN puts the magnetic metals Cr, Fe and Co too low in energy beside many of their compounds, so one that has been made can seem unstable, most of all where that element is among its competing phases.", "r²SCAN can give a metal moments that are too large, or that the real one lacks, and can choose the wrong order."], "caution": "Some of these results are doubtful; see the notes after them.", "structure": {"cell": {"a": 5.39, "c": 3.647}, "sites": [["La", "2e", 0, 0.5, 0.5], ["Co", "1a", 0, 0, 0], ["Zn", "1c", 0.5, 0.5, 0], ["C", "1b", 0, 0, 0.5]], "relaxed_in": "r²SCAN", "starting_structure": "a calculated one from the Alexandria database"}, "values": {"sites": {"La": {"Vzz_1e21_V_per_m2": -29.4, "asymmetry": 0.14, "isotope": "139La", "quadrupole_coupling_size_MHz": 147, "highest_NQR_line_MHz": 31.3}, "Co": {"Vzz_1e21_V_per_m2": -10.9, "asymmetry": 0.06, "Vzz_axis": "along c (towards a neighbouring C)", "isotope": "59Co", "quadrupole_coupling_size_MHz": 111, "highest_NQR_line_MHz": 23.7}, "Zn": {"Vzz_1e21_V_per_m2": -0.74, "asymmetry": 0.15, "isotope": "67Zn", "quadrupole_coupling_size_MHz": 2.17, "highest_NQR_line_MHz": 0.649}, "C": {"Vzz_1e21_V_per_m2": -2.97, "asymmetry": 0.01}}}, "ground_state": {"method": "r²SCAN", "program": "dft", "energy_above_hull_meV_per_atom": 19, "magnetic_order": "antiferromagnetic"}, "notes_on_the_results": {"notes": ["By Löwdin's projections, Co's d orbitals hold 7.65 electrons, and dxy + dx²−y² − (dxz + dyz)/2 − dz² is +0.42, with z along the axis of Vzz. These counts move charge from anions to cations, so they compare only between sites with like neighbours, and to about 0.03 electron. A positive imbalance makes Vzz more positive, but uneven p orbitals, which aren't counted, often outweigh it.", "At La, Zn and C, a coarser mesh of k-points may change the gradient by up to a quarter, or by 0.04 × 10²¹ V/m² where it is small.", "The gradients are those of the magnetic state, whose order, uneven filling of the orbitals or slight distortion can give a site a gradient or an asymmetry that the structure's symmetry forbids. Where it makes a site's atoms differ, the largest is given. Vzz runs from −0.74 to −0.67 at Zn. An NQR line leaves out the hyperfine field of that order, which would split it."]}, "run_times": {"this_property": ["r²SCAN single point with electric field gradients, 2 runs (20 atoms, spin-polarised): 52 s (240 k-points) and 1.7 min (432 k-points) on 16 vCPUs (AMD EPYC).", "r²SCAN single point (20 atoms, 256 k-points, spin-polarised): 85 s on 16 vCPUs (AMD EPYC).", "Together these used 63 vCPU-minutes."]}}